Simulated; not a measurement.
{"formula": "PtCrO4", "space_group": "I4_1md", "property": "magnetic ground state among collinear orders", "method": {"name": "r²SCAN", "program": "dft", "known_error": "On oxides and halides that come out as metals without a U in our tests, it told rightly whether a magnet has a net moment or is an antiferromagnet in 25 of 44, and gave moments to 32 of 38 that have no magnetic order. Its competing phases and elements may have used one too. Put on one zero, their energies agreed within 0.13 meV per atom in nine of ten, but about one magnetic run in fifty ended in another state."}, "notes": ["The moments are spins alone, and a site's is that within a sphere whose radius is about 0.4 of its atom's shortest bond.", "A label such as O1 counts that element's sites, in the structure's order.", "The values with spin–orbit coupling rest on a further run, with no atom moved and the spins started along c. All the others leave it out.", "The polarisation is averaged over about 0.1 eV.", "Without a U, r²SCAN can turn an insulating oxide or halide with moments into a metal.", "r²SCAN can give a metal moments that are too large, or that the real one lacks, and can choose the wrong order."], "caution": "Some of these results are doubtful; see the notes after them.", "values": {"magnetic_order": "ferromagnetic", "kind_of_order_is_decided_in_this_method": true, "net_moment_μB_per_formula_unit": 2.0, "magnetisation_T": 0.38, "site_moments_μB": {"Pt": -0.08, "Cr": 1.94, "O1": -0.09, "O2": -0.04}, "spin_polarisation_at_fermi_level_percent": 100, "whole_band_gap_of_the_insulating_spin_eV": 1.48, "with_spin_orbit": {"sizes_of_spin_moments_μB": {"Cr": 1.94}, "net_spin_moment_μB_per_formula_unit": 2.02}, "without_it_on_the_same_k_points": {"sizes_of_spin_moments_μB": {"Cr": 1.94}, "net_spin_moment_μB_per_formula_unit": 2.0}, "list_of_orders": [{"order": "parallel spins", "energy_meV_per_magnetic_atom": 0}, {"order": "spins opposed in 1/4 of the Cr–Cr pairs at 3.51 Å, half at 5.42 Å and 1/4 at 5.56 Å", "energy_meV_per_magnetic_atom": 31}, {"order": "spins opposed in 1/4 of the Cr–Cr pairs at 3.51 Å, half at 5.42 Å and 3/4 at 5.56 Å", "energy_meV_per_magnetic_atom": 48}, {"order": "spins opposed in half of the Cr–Cr pairs at 3.51 Å, half at 5.42 Å and half at 5.56 Å", "energy_meV_per_magnetic_atom": 57}, {"order": "spins opposed in all of the Cr–Cr pairs at 3.51 Å, none at 5.42 Å and all at 5.56 Å", "energy_meV_per_magnetic_atom": 108}]}, "structure": {"cell": {"a": 6.335, "c": 6.086}, "sites": [["Pt", "4a", 0, 0, 0], ["Cr", "4a", 0, 0, 0.4927], ["O", "8b", 0, 0.3031, 0.5043], ["O", "8b", 0, 0.3096, 0.99]], "relaxed_in": "r²SCAN", "starting_structure": "a calculated one, made by putting other elements into a structure from the Materials Project or the Crystallography Open Database and relaxing it with the learned potential PET-OMat"}, "ground_state": {"method": "r²SCAN", "program": "dft", "energy_above_hull_meV_per_atom": 0}, "notes_on_the_results": {"notes": ["By their coarse meshes of k-points, the list's energies can be several meV off.", "This is the lowest state found from 17 collinear starts. The list's distances and energies, per Cr, are from rougher runs with fewer k-points, on the structure relaxed from parallel spins. With the two compared states relaxed and with the full k-points, the best other state of short period lies 47 meV per Cr higher. An order that turns over less often, as with two layers up and two down, lies closer to parallel spins, at +30 meV per Cr with the full k-points, but isn't counted as the best other state. The list leaves out further states, from +60 up.", "It is a half-metal, with its gap in the minority spin."]}}